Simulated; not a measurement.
{"formula": "Li3N", "space_group": "P6/mmm", "property": "the elastic constants, and the bulk, shear and Young's moduli", "method": {"name": "small strains, starting from the crystal as relaxed in MS2", "program": "VASP 6.6.1", "run_in": "MS2", "as_run": ["VASP strained the relaxed crystal, in MS2."], "in_general": "The cell is strained slightly along each independent direction, its atoms are relaxed, and the elastic constants are read from the stresses, in the ground state's own method and magnetic order. The moduli are Hill's means for a dense polycrystal at 0 K. They say how a perfect crystal gives at first, and nothing of when it yields or breaks. Our DFT code, VASP or ABINIT gives the forces and stresses, and our own scripts fit the constants to them. Outside our DFT code they also relax the atoms, and they correct VASP's stress for its cutoff."}, "notes": ["VASP strained the relaxed crystal, in MS2."], "caution": "Some of these results are doubtful; see the notes after them.", "structure": {"cell": {"a": 3.583, "c": 3.829}, "sites": [["Li", "1a", 0, 0, 0], ["Li", "2d", "1/3", "2/3", 0.5], ["N", "1b", 0, 0, 0.5]], "relaxed_in": "MS2", "starting_structure": "a measured one from the Crystallography Open Database"}, "values": {"bulk_modulus_in_GPa": null, "shear_modulus_in_GPa": null, "Young's_modulus_in_GPa": null}, "notes_on_the_results": {"notes": ["Stiffness: no reliable result. Two cells with opposite strains lie on average 0.15 meV per atom lower than they would if their stress were linear in the strain, so the stresses give no reliable elastic constants. That happens where the atoms are about to shift off their places, and any strain of that kind tips them.", "A linear fit to the stresses all the same gives, in GPa, C₁₁ = 122, C₁₂ = 21.0, C₁₃ = 11.9, C₃₃ = 164, C₄₄ = 19.0 (atoms relaxed under strains of about 1%, x along a and y in the plane of a and b). Hill's mean of those gives a bulk modulus of 55.1 GPa and a shear modulus of 36.7 GPa. These numbers may be far off, and don't count as results."]}, "run_times": {"this_calculation": ["The learned potential PET-OMat, finite-difference Hessian to precondition DFT's relaxation, 5 runs (4 atoms): 1 to 12 s each on 4 vCPUs (Intel Xeon), summing to 26 s.", "VASP, MS2 relaxation in a fixed cell for the elastic constants, 5 runs (4 atoms, 8×8×8 k-mesh): from 26 s (1 step) to 5.4 min (11 steps) on 4 vCPUs (Intel Xeon), summing to 9.5 min.", "Together these used 40 vCPU-minutes."]}}